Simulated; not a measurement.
{"formula": "FeZr6Br14", "space_group": "Cmce", "property": "spin–orbit splittings at the band edges", "method": {"name": "r²SCAN with spin–orbit coupling", "program": "dft", "known_error": "In our tests on 11 semiconductors with no atom heavier than tellurium, r²SCAN's split-off energies were typically 5% under the measured ones (in Carrier and Wei, arXiv:cond-mat/0403409), while its gaps are usually too narrow, and its spin splittings have had only one test against measurement (Sakano et al., arXiv:1205.3005)."}, "notes": ["The bands, and so the gap, were made self-consistent with spin–orbit coupling, with no atom moved.", "The crystal has an inversion, which with time reversal keeps every level twofold, so no band's spins are split.", "Coordinates of k are in the reciprocal axes of the conventional cell.", "The remaining notes are on the crystal's structure and ground state.", "The gap of a halide in r²SCAN+rVV10 is typically 25 to 35% too narrow, by our tests."], "values": {"r²SCAN_gap_without_the_coupling_eV": 1.58, "r²SCAN_gap_with_the_coupling_eV": 1.58, "valence_top_at": "Γ", "conduction_bottom_at": "zone-boundary point k = (1, 0, 0)", "valence_spin_splitting_meV": 0, "valence_spin_splitting_coefficient_α_eV_Å": 0, "conduction_spin_splitting_meV": 0, "conduction_spin_splitting_coefficient_α_eV_Å": 0}, "structure": {"cell": {"a": 14.995, "b": 13.415, "c": 12.249}, "sites": [["Fe", "4a", 0, 0, 0], ["Zr", "8f", 0, 0.1497, 0.1089], ["Zr", "16g", 0.1175, 0.0707, 0.883], ["Br", "8d", 0.2543, 0, 0], ["Br", "8e", 0.25, 0.3434, 0.25], ["Br", "8f", 0, 0.1556, 0.7353], ["Br", "16g", 0.125, 0.0889, 0.2507], ["Br", "16g", 0.1249, 0.2456, 0.9916]], "relaxed_in": "r²SCAN+rVV10", "starting_structure": "a calculated one from the Materials Cloud three-dimensional crystals database, as copied in the data set Massive Atomic Diversity"}, "ground_state": {"method": "r²SCAN+rVV10", "program": "dft", "energy_above_hull_meV_per_atom": 0, "magnetic_order": "none"}, "notes_on_the_results": {"notes": ["Without the coupling, neither edge is a threefold level that lies clear of the other bands, so no split-off energy is given."]}, "run_times": {"this_property": ["r²SCAN single point (42 atoms, 8 k-points): 21 s on 4 vCPUs (AMD EPYC).", "r²SCAN single point (42 atoms, 32 k-points): 20 s on 16 vCPUs (AMD EPYC).", "r²SCAN single point with band energies, 3 runs (42 atoms, 8 k-points): from 20 s (bands at 19 k-points) to 29 s (bands at 20 k-points) on 16 vCPUs (AMD EPYC), summing to 74 s.", "r²SCAN+SOC single point with band energies (42 atoms, 8 k-points, with a search for the band edges over many further k-points): 70 s on 16 vCPUs (AMD EPYC).", "Together these used 45 vCPU-minutes."]}}